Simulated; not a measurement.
{"material": "amorphous Nb₆₅La₁₈Bi₁₂Si₅ oxide", "nominal_atomic_percent": {"Bi": 3.78, "La": 5.67, "Nb": 20.47, "O": 68.5, "Si": 1.57}, "how_its_cells_were_made": "The learned potential PET-MAD-S 1.6 cooled 6 melts of about 100 atoms (starting temperature 3500 to 4100 K) at 78 to 90 K/ps, with its pressure corrected to DFT's, to 45% of their starting temperature, and then to 300 K in a few ps. VASP, in r²SCAN+rVV10 without spin, then relaxed each glass's atoms and volume at 0 K. Springs kept the hot anions from pairing. So fast a quench leaves more disorder than a real glass has, and the composition may really crystallise or unmix.", "cells": 6, "density": {"method": "The volume that VASP's r²SCAN+rVV10 gave after the learned potential's quench.", "known_error": "It was 4% from the measured density (root mean square) in 45 oxide glasses and dense films.", "g_per_cm3": 5.3}, "thermal_conductivity": {"method": "Calculated by the harmonic theory of Allen and Feldman, in r²SCAN+rVV10 without spin, by our plane-wave PAW DFT code. That relaxed each cell's atoms again at its volume, to 0.003 eV/Å, and found its force constants by perturbation theory, at 500 eV and Γ. They were interpolated to 4×4×4 wavevectors, with the long-ranged forces of the Born charges. A mode's diffusivity sums its couplings to the others by the heat flux, and we gave that sum's delta function a Gaussian's standard deviation of 1 to 1.1 meV, which is four spacings of the lower half of the modes. The modes have Bose–Einstein statistics, and the structure is frozen at every temperature. Anharmonicity, the long free paths of sound waves, any electrons' heat and a film's interfaces are left out.", "known_error": "It usually reads low, and it failed its check on films. For about 55 bulk oxide glasses at room temperature, it gave a median 0.8 of the measured value, and 0.65 to 1.1 for eight in ten. About a quarter of those were measured as diffusivities, which we multiplied by our own heat capacities. For 19 oxide and nitride films the median was 0.8 too, but that range was 0.5 to 1.6, and it predicted the changes between one laboratory's films no better than assuming none. In–Zn and In–Ga–Zn oxides read 0.45 to 0.75, and no oxide of Hf or Zr could be checked. Other temperatures are nearly unchecked, and the cold values can be much lower still, as Si₃N₄'s was at 100 K.", "numerical_tests": "In tests on three to fourteen oxide cells each, other k-points, a higher cutoff or HSE06 moved the value at 300 K by under 2%. Twice the atoms moved Al₂O₃'s by 2%, and SiO₂'s by −1 ± 8%. VASP's force constants, with our own sum, agreed within 3% in two cells.", "cautions": ["Some of these results are doubtful; see the notes after them."], "at_300_k_w_per_m_k": 0.68, "its_standard_error_over_the_cells": 0.01, "by_cell_at_300_k_w_per_m_k": {"1": 0.705, "2": 0.662, "3": 0.711, "4": 0.639, "5": 0.674, "6": 0.69}, "thermal_diffusivity_at_300_k_mm2_per_s": 0.316, "by_temperature_w_per_m_k": {"100 K": 0.357, "150 K": 0.48, "200 K": 0.569, "250 K": 0.633, "300 K": 0.68, "400 K": 0.741, "500 K": 0.775, "600 K": 0.797}, "notes_on_the_results": {"cautions": ["In cells 4, 5 and 6, some interpolated modes away from Γ are imaginary, and are left out."]}}, "minimum_thermal_conductivity": {"method": "Cahill and Pohl's formula, for comparison, with the speeds of sound from Voigt's averages of VASP's r²SCAN+rVV10 elastic constants. For those a learned potential proposed how the ions follow a strain.", "known_error": "For about 75 oxides and nitrides, the value at 300 K was a median 1.0 times the measured one, and 0.7 to 1.6 for eight in ten. Such cells' Young's moduli average about a fifth under the measured ones, so the speeds are probably a tenth low.", "longitudinal_and_transverse_speeds_km_per_s": [4.1, 2.24], "at_300_k_w_per_m_k": 0.75, "at_high_temperature_w_per_m_k": 0.8}, "thermodynamics": {"method": "Our harmonic sums over the same r²SCAN+rVV10 modes of our DFT code, at constant volume.", "known_error": "They weren't checked against measurements. They leave out anharmonicity, expansion, the glass transition and the configurational entropy.", "heat_capacity_j_per_g_k": {"100 K": 0.181, "150 K": 0.263, "200 K": 0.325, "250 K": 0.372, "300 K": 0.406, "400 K": 0.452, "500 K": 0.478, "600 K": 0.494}, "vibrational_entropy_at_300_k_j_per_k_and_mole_of_atoms": 21.2, "zero_point_energy_mev_per_atom": 68.2}, "vibrations": {"method": "Our sums over the same harmonic r²SCAN+rVV10 modes and Allen–Feldman diffusivities of our DFT code, with the cells pooled. A participation ratio is 1 where all atoms share a mode's energy equally.", "known_error": "They weren't checked against measurements. In four cells of various glasses, VASP's wavenumbers agreed within about 5 cm⁻¹ (root mean square). So small a cell describes the lowest band poorly, and overstates a localised mode's participation ratio.", "columns": ["per cent of the modes", "their mean diffusivity in mm²/s", "per cent of the conductivity at 300 K", "their mean participation ratio at Γ", "per cent of the infrared intensity at Γ, by the Born charges of every cell"], "by_wavenumber_per_cm": {"0 to 100": [11.8, 0.482, 23.6, 0.22, 1.6], "100 to 200": [18.3, 0.343, 25.2, 0.38, 6.9], "200 to 300": [17.4, 0.291, 18.9, 0.42, 13.0], "300 to 400": [14.5, 0.27, 13.1, 0.37, 15.2], "400 to 500": [10.9, 0.218, 6.9, 0.27, 12.4], "500 to 600": [8.0, 0.223, 4.3, 0.19, 17.3], "600 to 700": [7.2, 0.29, 4.1, 0.23, 17.7], "700 to 800": [4.6, 0.342, 2.5, 0.22, 7.7], "800 to 900": [5.0, 0.189, 1.2, 0.14, 5.2], "900 to 1000": [1.9, 0.097, 0.2, 0.08, 2.3], "1000 to 1100": [0.4, 0.066, 0.0, 0.04, 0.7]}}, "dielectric_response": {"method": "Perturbation theory in r²SCAN+rVV10 by our DFT code, on a shifted 2×2×2 mesh, with the ions' part from the harmonic modes at Γ. One soft mode can dominate that part in a cell, so these are medians over every cell.", "known_error": "These weren't themselves checked against measurements. In 356 oxide cells both constants were a median 2% above those of a method in VASP, whose static constant erred by about 25% against measured oxides. That one was 1.6 to 1.8 times too high for five of nine films with much La or Zr, and only 0.4 to 0.6 of the four highest measured constants, those of Nb₂O₅, SrTa₂O₆, LaLuO₃ and a bismuth borate.", "electronic_dielectric_constant": 4.49, "static_dielectric_constant": 23.9, "mean_born_charges_e": {"Bi": 4.43, "La": 4.56, "Nb": 5.79, "O": -2.45, "Si": 3.94}}, "run_times": ["r²SCAN+rVV10 relaxation, perturbation theory with a field and Allen–Feldman sums in our DFT code, 6 runs (98 to 102 atoms): 597 to 839 s each on 16 vCPUs (AMD EPYC)."]}